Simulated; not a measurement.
{"formula": "LaAlNpO6", "space_group": "P-31c", "property": "electric field gradients and quadrupole couplings", "method": {"name": "r²SCAN+U (U = 1 eV on Np)", "program": "dft", "known_error": "In our tests on 74 crystals, none a known magnet or with a U, 83 quadrupole couplings lay typically 10% from the measured ones, but small ones can be far off, and in four salts with nearly degenerate d orbitals Fe's Mössbauer splittings were mostly 1.6 to 3 times too large."}, "notes": ["The gradients are for atoms at rest. Vzz is the tensor's principal value of largest size. A coupling is the size of eQVzz/h, for the isotope's tabulated quadrupole moment Q (Stone, IAEA, INDC(NDS)-0833, 2021).", "Spin–orbit coupling is left out, which can move the gradients at and beside Np. In our tests it moved some heavy elements' by next to nothing, and Bi's in Bi₂Se₃ by over half.", "The gradients are those of the magnetic state, whose order, uneven filling of the orbitals or slight distortion can give a site a gradient or an asymmetry that the structure's symmetry forbids. Where it makes a site's atoms differ, the largest is given. An NQR line leaves out the hyperfine field of that order, which would split it.", "The remaining notes are on the crystal's structure and ground state.", "The ground state's moments on neptunium are the spins alone, without the orbital moments that spin–orbit coupling brings. The real moments on neptunium, and their order, may be quite different, or they may vanish.", "With spin–orbit coupling a gap in r²SCAN+U is usually too narrow, so it needn't be nearer the real one than the gap without.", "r²SCAN+U can choose the wrong magnetic order, or give one to a crystal that really has none."], "caution": "The crystal's structure or ground state is in some doubt; see the notes after the results.", "structure": {"cell": {"a": 5.255, "c": 10.439}, "sites": [["La", "2b", 0, 0, 0], ["Al", "2c", "1/3", "2/3", 0.25], ["Np", "2d", "2/3", "1/3", 0.25], ["O", "12i", 0.0197, 0.3754, 0.146]], "relaxed_in": "r²SCAN+U (U = 1 eV on Np)", "starting_structure": "a calculated one from the Alexandria database"}, "values": {"sites": {"La": {"Vzz_1e21_V_per_m2": -9.7, "asymmetry": 0.0, "isotope": "139La", "quadrupole_coupling_size_MHz": 48.3, "highest_NQR_line_MHz": 10.4}, "Al": {"Vzz_1e21_V_per_m2": -0.111, "asymmetry": 0.0, "Vzz_axis": "along c", "isotope": "27Al", "quadrupole_coupling_size_MHz": 0.394, "highest_NQR_line_MHz": 0.118}, "Np": {"Vzz_1e21_V_per_m2": null}, "O": {"Vzz_1e21_V_per_m2": -2.45, "asymmetry": 0.7, "isotope": "17O", "quadrupole_coupling_size_MHz": 1.52, "highest_NQR_line_MHz": 0.421}}}, "ground_state": {"method": "r²SCAN+U", "program": "dft", "energy_above_hull_meV_per_atom": 46, "magnetic_order": "ferromagnetic", "kind_of_order_is_decided_in_this_method": false}, "notes_on_the_results": {"notes": ["In 10²¹ V/m², Vzz comes out as +35.1 (asymmetry 0.00) at Np. That isn't given as a value, since the f shell may be partly filled, and this calculation can't be relied on for which of its orbitals are filled.", "By Löwdin's projections, Al's p orbital along the axis of Vzz holds 0.43 electrons, and the two across it 0.43 each on average. These counts move charge from anions to cations, so they compare only between sites with like neighbours, and to about 0.03 electron. In our tests an imbalance of under 0.2 electron followed the gradient poorly.", "The remaining notes are on the crystal's structure and ground state.", "The magnetic order is undecided, since the lowest states are too close to rank with confidence.", "The gap depends on the order: in r²SCAN+U and on the same k-points, another state, with opposed spins and no net moment, has a gap that is 0.09 eV wider.", "The electrons with a U may settle in several states, and this is the lowest that a search found in this cell."]}, "run_times": {"this_property": ["r²SCAN+U single point with electric field gradients (18 atoms, 196 k-points, spin-polarised): 31 s on 16 vCPUs (Intel Xeon).", "r²SCAN+U single point (18 atoms, 196 k-points, spin-polarised): 26 s on 16 vCPUs (Intel Xeon).", "Together these used 15 vCPU-minutes."]}}